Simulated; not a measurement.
{"formula": "Zr2Mn12P7", "space_group": "P-6", "property": "Bader charges", "method": {"name": "r²SCAN, with Bader's analysis of the density", "program": "our DFT code", "known_error": "In our tests on over 100 crystals, our DFT code's and VASP's mean charges of an element differed by 0.01 e in the median, and by about 0.3 e at most, in perchlorates, where our DFT code's match a calculation with all the electrons."}, "notes": ["Sites are numbered by element in the order of the structure's list, and are given only where an element's atoms differ by 0.05 e or more.", "A Bader charge is not an oxidation state: in a salt it's usually smaller, and in an alloy it also counts how the atoms share the space.", "Our own script averages the atoms' charges, and gives any maximum of the density on a bond between two like atoms of a non-metal or metalloid to those atoms.", "Electrons between the atoms, as in an electride, count as an atom's unless the density has a maximum there.", "The remaining notes are on the crystal's structure and ground state.", "r²SCAN can give a metal moments that are too large, or that the real one lacks, and can choose the wrong order.", "r²SCAN's large moments on Mn made several metals' volumes over 5% too large in our tests."], "caution": "The crystal's structure or ground state is in some doubt; see the notes after the results.", "values": {"mean_charges_e": {"Zr": 1.66, "Mn": 0.54, "P": -1.39}, "charges_of_unlike_sites_e": {"Mn1": 0.46, "Mn2": 0.47, "Mn3": 0.39, "Mn4": 0.82, "P1": -1.24, "P2": -1.41, "P3": -1.42}, "mean_basin_volumes_Å3": {"Zr": 13.5, "Mn": 10.8, "P": 16.9}}, "structure": {"cell": {"a": 9.447, "c": 3.554}, "sites": [["Zr", "1a", 0, 0, 0], ["Zr", "1d", "1/3", "2/3", 0.5], ["Mn", "3j", 0.0977, 0.3817, 0], ["Mn", "3j", 0.3882, 0.2204, 0], ["Mn", "3k", 0.055, 0.767, 0.5], ["Mn", "3k", 0.5327, 0.1024, 0.5], ["P", "1e", "2/3", "1/3", 0], ["P", "3j", 0.0891, 0.6223, 0], ["P", "3k", 0.2439, 0.0454, 0.5]], "relaxed_in": "r²SCAN", "starting_structure": "a calculated one from the Alexandria database"}, "ground_state": {"method": "r²SCAN", "program": "our DFT code", "energy_above_hull_meV_per_atom": 0, "magnetic_order": "antiferromagnetic"}, "notes_on_the_results": {"notes": ["The remaining notes are on the crystal's structure and ground state.", "A non-collinear magnetic order, of which none was calculated, is likely to be lower.", "In its magnetic order, a distortion strains the crystal by up to 0.2% and shifts atoms by up to 0.05 Å, which is averaged out in the structure that is given."]}, "run_times": {"this_property": ["Our DFT code, r²SCAN single point with Bader charges (42 atoms, 160 k-points, spin-polarised): 8.9 min on 16 vCPUs (AMD EPYC)."]}}